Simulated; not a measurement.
{"formula": "CaCrP2O7", "space_group": "P-1", "property": "relaxed structure and formation energy", "method": {"name": "r²SCAN+U (U = 1 eV on Cr)", "program": "dft", "known_error": "On oxides and halides with a U in our tests, it missed measured formation enthalpies by 0.03 eV per atom and volumes by 1% on average. Its competing phases and elements may have used any of our builds. Put on one zero, their energies agreed within 0.13 meV per atom in nine of ten, but about one magnetic run in fifty ended in another state."}, "notes": ["A learned potential took the relaxation's first steps, and DFT finished it. No distortion of lower symmetry was looked for, except any that an order of spins or orbitals brings, so the crystal may be unstable against one.", "The hull is built from a list of measured and predicted phases of these elements, in the same method. Most of those were relaxed by a learned potential and then loosely by DFT, which in a few left the potential's cell as it was.", "The energies of the metals with a U, and of O₂, F₂ and Cl₂, each have a shift that is fitted to measured formation enthalpies.", "A label such as P1 counts that element's sites, in the structure's order.", "The formation energy is relative to fcc Ca, Cr's fitted energy, black P (measured enthalpies usually start from red P or else from white P, which lies higher) and O₂'s fitted energy.", "Our list of phases has no other structure of this formula, so none was compared.", "Its gap is called direct or indirect in the zone of the magnetic cell, which is twice as large as the crystal's primitive cell and folds its bands.", "In our tests on oxides, the gap in r²SCAN with a U missed measured ones by 0.5 eV on average, and was about as often too wide as too narrow.", "r²SCAN+U can choose the wrong magnetic order, or give one to a crystal that really has none."], "caution": "Some of these results are doubtful; see the notes after them.", "values": {"formation_energy_eV_per_atom": -2.722, "energy_above_hull_meV_per_atom": 15, "band_gap_eV": 2.88, "gap_is_direct": true, "least_direct_gap_eV": 2.88, "density_g_per_cm3": 3.29, "volume_Å3_per_atom": 12.21, "magnetic_order": "antiferromagnetic", "kind_of_order_is_decided_in_this_method": true, "net_moment_μB_per_formula_unit": 0.0, "dimensions_of_bonding": 3, "is_polar": false, "nearest_neighbours_Å": {"P–O": 1.5, "Cr–O": 2.03, "Ca–O": 2.3}, "neighbours": {"Ca": "7 O (6 at 2.30 to 2.45 and 1 at 2.93 Å) [1 more O at 3.25 Å]", "Cr": "5 O (3 at 2.03, 1 at 2.07 and 1 at 2.48 Å) [CrO₅ square pyramid]", "P1 and P2": "4 O at 1.50 to 1.62 Å", "O1, O3 and O7": "1 P at 1.53 Å, 1 Cr at 2.03 to 2.07 Å (P–O–Cr 131 to 133°) and 1 Ca at 2.35 to 2.45 Å", "O2": "1 P at 1.51 Å and 2 Ca at 2.30 and 2.33 Å", "O4": "1 P at 1.50 Å and 1 Cr at 2.03 Å (P–O–Cr 151°)", "O5": "2 P at 1.61 and 1.62 Å (138° apart) and 1 Ca at 2.93 Å", "O6": "1 P at 1.51 Å, 1 Ca at 2.33 Å and 1 Cr at 2.48 Å"}, "shortest_distances_of_other_pairs_Å": {"Ca–P": 3.28, "Ca–Cr": 3.5, "Cr–Cr": 3.65, "Ca–Ca": 3.76}, "lowest_mixture_of_other_formulas": [{"formula": "Ca2P2O7", "space_group": "P4_1", "share_of_atoms": 0.4, "formation_energy_eV_per_atom": -3.098}, {"formula": "CrPO4", "space_group": "Imma", "share_of_atoms": 0.327, "formation_energy_eV_per_atom": -2.47, "structure_is_from": "the Materials Project"}, {"formula": "CaCr2O(PO4)2", "space_group": "Pnma", "share_of_atoms": 0.255, "formation_energy_eV_per_atom": -2.711, "structure_is_from": "the Materials Project"}, {"formula": "P", "share_of_atoms": 0.018}], "energy_above_that_mixture_meV_per_atom": 15}, "measured": ["Measured at an unlisted temperature: a = 6.312 Å, b = 6.499 Å, c = 6.916 Å, α = 83.12°, β = 88.37° and γ = 67.72° (Maaß et al., Zeitschrift für anorganische und allgemeine Chemie 627, 2081, 2001; COD 1534853). The relaxed volume is 3.1% larger. In the measured cell, the relaxed fractional coordinates put the farthest atom 0.47 Å from its measured place. One Ca atom's 8 nearest O in the measured crystal lie at a mean of 2.52 Å, and in the relaxed one the same atoms lie at a mean of 2.63 Å. Either the calculation or the measurement may be at fault, since published coordinates are often much less sure than the cell.", "Measured: volume 11.85 Å³/atom (diffraction)."], "structure": {"cell": {"a": 5.913, "b": 6.526, "c": 7.538, "alpha": 81.3, "beta": 87.25, "gamma": 69.09}, "sites": [["Ca", "2i", 0.1953, 0.3244, 0.3355], ["Cr", "2i", 0.216, 0.8787, 0.8302], ["P", "2i", 0.2677, 0.7851, 0.3949], ["P", "2i", 0.3385, 0.3407, 0.8795], ["O", "2i", 0.114, 0.0084, 0.2898], ["O", "2i", 0.1228, 0.641, 0.4631], ["O", "2i", 0.1597, 0.5794, 0.8583], ["O", "2i", 0.2335, 0.1851, 0.8172], ["O", "2i", 0.4383, 0.647, 0.2475], ["O", "2i", 0.4181, 0.8176, 0.5365], ["O", "2i", 0.4424, 0.2676, 0.0703]], "relaxed_in": "r²SCAN+U (U = 1 eV on Cr)", "before_relaxation": {"source": "a calculated one from the Alexandria database", "space_group": "P-1", "cell": {"a": 5.939, "b": 6.662, "c": 7.702, "alpha": 80.7, "beta": 87.46, "gamma": 70.18}, "sites": [["Ca", "2i", 0.19, 0.3307, 0.3391], ["Cr", "2i", 0.226, 0.865, 0.8217], ["P", "2i", 0.2656, 0.7919, 0.3878], ["P", "2i", 0.3401, 0.3306, 0.8847], ["O", "2i", 0.1117, 0.0179, 0.2946], ["O", "2i", 0.1163, 0.6487, 0.4504], ["O", "2i", 0.166, 0.5649, 0.8448], ["O", "2i", 0.2366, 0.169, 0.8349], ["O", "2i", 0.4254, 0.6703, 0.2336], ["O", "2i", 0.426, 0.8085, 0.5294], ["O", "2i", 0.4318, 0.2798, 0.0767]]}}, "notes_on_the_results": {"notes": ["Through its 7 O, Ca shares edges with 1 Ca, 2 Cr and 1 P, and corners with 6 P. Through its 5 O, Cr shares edges with 2 Ca, and corners with 5 P. Through its 4 O, P1 shares an edge with 1 Ca, and corners with 3 Ca, 2 Cr and 1 P (P–O–P 138°). Through its 4 O, P2 shares corners with 3 Ca, 3 Cr and 1 P (P–O–P 138°).", "Occupations of the d shells' natural orbitals, out of 1 for each spin, with U = 1 eV on Cr: Cr, majority 0.99 × 2, 0.98, 0.93, 0.21 and minority 0.16, 0.06, 0.05, 0.04, 0.03.", "The electrons with a U may settle in several states, and this is the lowest that a search found in this cell."]}, "run_times": {"relaxation_and_ground_state": ["The learned potential PET-OMat, first guess at the structure, which DFT may not use (22 atoms): 13 s on 4 vCPUs (AMD EPYC).", "r²SCAN+U single point, 26 runs (spin-polarised): from 10 s (22 atoms, 40 k-points) to 50 s (44 atoms, 84 k-points) on 16 vCPUs (AMD EPYC), summing to 7.8 min.", "r²SCAN+U search for the lowest filling of the orbitals (22 atoms, 12 k-points, spin-polarised, light settings): 39 s on 4 vCPUs (AMD EPYC).", "r²SCAN+U search for the lowest filling of the orbitals (44 atoms, 6 k-points, spin-polarised, light settings): 10 s on 16 vCPUs (AMD EPYC).", "r²SCAN+U relaxation, 2 runs (spin-polarised): 30 s (22 atoms, 40 k-points, 9 steps) and 39 s (44 atoms, 20 k-points, 8 steps) on 16 vCPUs.", "r²SCAN+U single point with band energies, 3 runs (44 atoms, 84 k-points, spin-polarised): from 54 s (bands at 15 k-points) to 3.6 min (bands at 86 k-points) on 16 vCPUs (AMD EPYC), summing to 6.0 min.", "Together these used 4.1 vCPU-hours."]}}